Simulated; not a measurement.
{"formula": "RbInS2", "space_group": "C2/c", "property": "relaxed structure and ground state", "method": {"name": "r²SCANh", "program": "dft", "in_general": "The crystal is relaxed with density functional theory in a plane-wave PAW code, using r²SCANh, a hybrid of r²SCAN with a tenth of exact exchange, with spin. DFT starts from a learned potential's guess (PET-MAD or PET-OMat) where that lies near the starting structure, and from the starting structure too where the guess goes far. A few collinear magnetic orders are tried wherever a moment survives, and the relaxation keeps the starting symmetry unless such an order lowers it. All this is at 0 K, for perfectly ordered crystals, without zero-point energy, spin–orbit coupling, a Hubbard U or long-range dispersion forces. Here r²SCAN relaxes each crystal first and searches its magnetic orders. r²SCANh then relaxes it again on a coarser k-mesh, and its energy is corrected to the usual mesh by the change that r²SCAN shows between the two. That leaves an error of about 2 meV per atom in an insulator, and up to 20 in a metal. Where both functionals give a crystal no moments and a gap of over 0.15 eV, and r²SCAN shows that the coarser mesh displaces its structure, that is corrected in the same way."}, "structure": {"cell": {"a": 11.159, "b": 11.159, "c": 15.684, "beta": 100.3}, "sites": [["Rb", "8f", 0.0351, 0.1878, 0.3871], ["Rb", "8f", 0.2153, 0.4386, 0.1126], ["In", "8f", 0.1017, 0.1883, 0.6601], ["In", "8f", 0.1465, 0.4363, 0.8403], ["S", "4e", 0, 0.4302, 0.25], ["S", "4e", 0, 0.9453, 0.25], ["S", "8f", 0.046, 0.3128, 0.9373], ["S", "8f", 0.204, 0.0629, 0.5648], ["S", "8f", 0.2422, 0.188, 0.2494]], "relaxed_in": "r²SCANh", "starting_structure": "a measured one from the Crystallography Open Database", "before_relaxation": {"space_group": "C2/c", "cell": {"a": 11.065, "b": 11.064, "c": 15.58, "beta": 100.24}, "sites": [["Rb", "8f", 0.0349, 0.1875, 0.3878], ["Rb", "8f", 0.2155, 0.4381, 0.1122], ["In", "8f", 0.1018, 0.1883, 0.6598], ["In", "8f", 0.1467, 0.4367, 0.8404], ["S", "4e", 0, 0.4285, 0.25], ["S", "4e", 0, 0.9464, 0.25], ["S", "8f", 0.0467, 0.3128, 0.938], ["S", "8f", 0.2034, 0.0625, 0.5638], ["S", "8f", 0.2412, 0.1878, 0.2498]]}}, "values": {"volume_Å3_per_atom": 30.02, "density_g_per_cm3": 3.66, "formation_energy_eV_per_atom": -1.202, "band_gap_eV": 3.31, "least_direct_gap_eV": 3.31, "magnetic_order": "none"}, "measured": ["Measured at an unlisted temperature: a = 11.065 Å, b = 11.064 Å, c = 15.580 Å and β = 100.24° (Huang et al., Journal of Solid State Chemistry 178, 2128, 2005; COD 1535651). The relaxed volume is 2.4% larger. In the measured cell, the relaxed fractional coordinates put every atom within 0.02 Å of its measured place."], "notes_on_the_results": {"notes": ["Relaxed RbInS₂: space group C2/c, 32 atoms in the primitive cell, 30.02 Å³ per atom, 3.66 g/cm³", "Neighbours: Rb1 has 8 S (6 at 3.35 to 3.43 and 2 at 4.00 to 4.03 Å) and 2 Rb at 3.94 and 3.96 Å. Rb2 has 8 S (6 at 3.35 to 3.51 and 2 at 4.00 to 4.04 Å), 2 Rb at 3.94 and 3.96 Å and 2 In at 4.03 Å. In1 and In2 have 4 S at 2.46 to 2.47 Å [InS₄ tetrahedron]. S1, S2 and S5 have 2 In at 2.46 Å (106° apart) and 4 Rb at 3.43 to 3.51 Å. S3 and S4 have 2 In at 2.47 Å (105 to 107° apart) and 4 Rb (2 at 3.35 to 3.37 and 2 at 4.00 to 4.04 Å). The shortest In–In distance is 3.91 Å.", "Formation energy: −1.202 eV per atom, from bcc Rb (space group Im-3m), tetragonal In (space group I4/mmm) and orthorhombic S₈ (space group Fddd).", "Magnetism: no moments.", "r²SCAN had relaxed the crystal to 30.18 Å³ per atom.", "Band gap (r²SCANh): 3.31 eV, direct, at Γ. The valence bands are as high at a point near k = (0.13, 0.13, −0.04), to within 0.01 eV. On this structure r²SCAN's gap is 2.71 eV, and direct. Here k is in the reciprocal axes of the conventional cell."]}, "run_times": {"this_calculation": ["The learned potential PET-MAD, first guess at the structure, which DFT may not use (32 atoms): 13 s on 4 vCPUs (AMD EPYC).", "r²SCAN single point, 3 runs (32 atoms): from 13 s to 23 s (both of those: 48 k-points) on 16 vCPUs, summing to 56 s.", "r²SCAN single point (32 atoms, 9 k-points): 11 s on 4 vCPUs (AMD EPYC).", "r²SCAN relaxation (32 atoms, 12 k-points, 4 steps): 18 s on 16 vCPUs (Intel Xeon).", "r²SCANh relaxation (32 atoms, 9 k-points, 4 steps): 45 s on 32 vCPUs (AMD EPYC).", "r²SCAN single point with band energies, 5 runs (32 atoms, 12 k-points): from 7 s (bands at 6 k-points) to 82 s (bands at 41 k-points) on 16 vCPUs, summing to 2.1 min.", "r²SCANh single point with band energies (32 atoms, 9 k-points, bands at 1 k-point): 33 s on 32 vCPUs (AMD EPYC).", "Together these used 96 vCPU-minutes."]}}